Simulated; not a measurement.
{"formula": "TaNb2", "space_group": "Cmmm", "property": "electric field gradients and quadrupole couplings", "method": {"name": "r²SCAN", "program": "dft", "known_error": "In our tests on 74 crystals, 83 quadrupole couplings of various elements lay typically 10% from the measured ones, and within 25% four times in five, though small ones can be far off."}, "notes": ["The gradients are for atoms at rest. Vzz is the tensor's principal value of largest size. A coupling is the size of eQVzz/h, for the isotope's tabulated quadrupole moment Q (Stone, IAEA, INDC(NDS)-0833, 2021). A site's number counts its element's sites in the structure's order.", "Spin–orbit coupling is left out, which can move the gradients at and beside Ta. In our tests it moved some heavy elements' by next to nothing, and Bi's in Bi₂Se₃ by over half."], "caution": "Some of these results are doubtful; see the notes after them.", "structure": {"cell": {"a": 4.685, "b": 13.985, "c": 3.302}, "sites": [["Ta", "4i", 0, 0.3307, 0], ["Nb", "2a", 0, 0, 0], ["Nb", "2c", 0.5, 0, 0.5], ["Nb", "4j", 0, 0.1646, 0.5]], "relaxed_in": "r²SCAN", "starting_structure": "a guess, made by putting other elements into another crystal's structure, and relaxing or resizing it with learned potentials"}, "values": {"sites": {"Ta": {"Vzz_1e21_V_per_m2": null}, "Nb1": {"Vzz_1e21_V_per_m2": -0.92, "asymmetry": 0.01, "Vzz_axis": "along a", "isotope": "93Nb", "quadrupole_coupling_size_MHz": 7.12, "highest_NQR_line_MHz": 1.19}, "Nb2": {"Vzz_1e21_V_per_m2": -1.58, "asymmetry": 0.21, "Vzz_axis": "along b", "isotope": "93Nb", "quadrupole_coupling_size_MHz": 12.2, "highest_NQR_line_MHz": 2.03}, "Nb3": {"Vzz_1e21_V_per_m2": 1.18, "asymmetry": 0.4, "Vzz_axis": "along b", "isotope": "93Nb", "quadrupole_coupling_size_MHz": 9.1, "highest_NQR_line_MHz": 1.5}}}, "ground_state": {"method": "r²SCAN", "program": "dft", "energy_above_hull_meV_per_atom": 5, "magnetic_order": "none"}, "notes_on_the_results": {"notes": ["In 10²¹ V/m², Vzz comes out as +0.05 (asymmetry 0.45) at Ta. That isn't given as a value, since it changes much with the k-points.", "At Nb1, a coarser mesh of k-points changes the gradient by 13%.", "At Nb2, a coarser mesh of k-points changes the gradient by 6%.", "By Löwdin's projections, Nb1's d orbitals hold 4.39 electrons, and dxy + dx²−y² − (dxz + dyz)/2 − dz² is +0.03, with z along the axis of Vzz; Nb2's d orbitals hold 4.36 electrons, and dxy + dx²−y² − (dxz + dyz)/2 − dz² is −0.03, with z along the axis of Vzz; Nb3's d orbitals hold 4.40 electrons, and dxy + dx²−y² − (dxz + dyz)/2 − dz² is 0.00, with z along the axis of Vzz. These counts move charge from anions to cations, so they compare only between sites with like neighbours, and to about 0.03 electron. A positive imbalance makes Vzz more positive, but uneven p orbitals, which aren't counted, often outweigh it."]}, "run_times": {"this_property": ["r²SCAN single point with electric field gradients (6 atoms, 3,900 k-points): 15 s on 16 vCPUs (AMD EPYC).", "r²SCAN single point with electric field gradients (6 atoms, 1,800 k-points): 28 s on 4 vCPUs (AMD EPYC).", "r²SCAN single point (6 atoms, 864 k-points): 20 s on 4 vCPUs (AMD EPYC).", "Together these used 7.2 vCPU-minutes."]}}